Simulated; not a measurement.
{"formula": "LaNbO4", "space_group": "Cmc2_1", "property": "phonon spectrum", "method": {"name": "harmonic phonons by finite displacements in r²SCAN", "program": "Our DFT code for the forces and phonopy 4.13 for the interpolation, with our own scripts for the force constants and sums", "known_error": "In our tests of r²SCAN, 11 of 136 crystals with a measured structure had an imaginary mode, and in 7 crystals whose lowest mode was at 20i to 73i cm⁻¹, VASP's lay within 9 cm⁻¹ of it."}, "notes": ["The LO–TO splitting is from Born charges and ε∞ found by perturbation theory in our DFT code with r²SCAN.", "The optical frequencies at Γ are without the shift of the longitudinal modes.", "The zone's boundary is listed only where a wave doubles the cell.", "A negative frequency is an imaginary one.", "Wavevectors q are in the reciprocal axes of the conventional cell. After ≡ comes the shortest equivalent one.", "The remaining notes are on the crystal's structure and ground state.", "In a wide-gap oxide of Ti, V, Nb, Ta, Mo or W, the gap in r²SCAN is typically 0 to 15% below the measured edge of absorption, by our tests."], "caution": "Some of these results are doubtful; see the notes after them.", "values": {"has_imaginary_modes": null, "highest_frequency_cm-1": 866, "optical_frequencies_at_gamma_cm-1": [14, 45, 80, 93, 109, 130, 138, 141, 164, 174, 225, 238, 256, 266, 275, 293, 296, 313, 329, 344, 363, 379, 385, 414, 418, 469, 503, 524, 538, 645, 670, 737, 804], "highest_longitudinal_frequency_at_gamma_cm-1": 838, "frequencies_at_zone_boundary_cm-1": {"q = (1, 0, 0) ≡ (0, 1, 0)": [11, 23, 54, 73, 80, 98, 105, 108, 125, 134, 143, 174, 193, 232, 242, 257, 264, 277, 286, 296, 303, 355, 356, 378, 381, 389, 438, 462, 469, 517, 542, 564, 659, 741, 743, 838], "q = (1/2, 1/2, 0)": [30, 54, 74, 101, 109, 119, 124, 148, 158, 165, 210, 214, 215, 230, 265, 272, 279, 313, 314, 344, 352, 370, 382, 392, 401, 413, 446, 454, 515, 515, 585, 619, 639, 647, 843, 866], "q = (1, 0, 1/2) ≡ (0, 1, 1/2)": [37, 37, 72, 72, 87, 87, 103, 103, 155, 155, 168, 168, 179, 179, 227, 227, 305, 305, 306, 306, 318, 318, 355, 355, 390, 390, 430, 430, 525, 525, 532, 532, 648, 648, 811, 811], "q = (0, 0, 1/2)": [39, 39, 61, 61, 95, 95, 119, 119, 127, 127, 172, 172, 183, 183, 246, 246, 280, 280, 286, 286, 338, 338, 366, 366, 405, 405, 439, 439, 517, 517, 532, 532, 658, 658, 806, 806], "q = (1/2, 1/2, 1/2)": [46, 46, 72, 72, 115, 115, 131, 131, 173, 173, 205, 205, 225, 225, 260, 260, 290, 290, 357, 357, 367, 367, 392, 392, 403, 403, 463, 463, 501, 501, 591, 591, 647, 647, 854, 854]}, "dispersion_cm-1": {"(ζ, 0, 0)": {"ζ = 0": [0, 0, 0, 14, 80, 93, 109, 109, 138, 141, 164, 174, 225, 238, 256, 265, 266, 275, 296, 313, 329, 344, 363, 373, 385, 414, 418, 441, 469, 503, 524, 645, 670, 737, 775, 804], "ζ = 1/2*": [21, 65, 75, 95, 108, 120, 124, 147, 158, 166, 202, 210, 234, 236, 258, 265, 279, 315, 315, 344, 354, 370, 382, 386, 407, 413, 449, 449, 510, 521, 585, 619, 638, 648, 843, 866], "ζ = 1": [11, 23, 54, 73, 80, 98, 105, 108, 125, 134, 143, 174, 193, 232, 242, 257, 264, 277, 286, 296, 303, 355, 356, 378, 381, 389, 438, 462, 469, 517, 542, 564, 659, 741, 743, 838]}, "(0, ζ, 0)": {"ζ = 0": [0, 0, 0, 14, 45, 93, 109, 111, 130, 141, 150, 174, 196, 225, 253, 256, 273, 275, 293, 296, 313, 329, 344, 379, 385, 394, 414, 469, 501, 524, 538, 576, 645, 737, 746, 838], "ζ = 1/4*": [-8, 17, 21, 30, 50, 94, 107, 108, 130, 142, 148, 174, 194, 226, 249, 261, 274, 275, 285, 297, 312, 335, 345, 379, 384, 393, 416, 468, 498, 523, 538, 574, 647, 738, 746, 838], "ζ = 1/2*": [-6, 25, 34, 57, 63, 95, 102, 107, 132, 142, 144, 175, 193, 229, 245, 264, 272, 275, 278, 299, 309, 345, 347, 380, 382, 392, 422, 467, 488, 520, 540, 569, 653, 739, 745, 838], "ζ = 1": [11, 23, 54, 73, 80, 98, 105, 108, 125, 134, 143, 174, 193, 232, 242, 257, 264, 277, 286, 296, 303, 355, 356, 378, 381, 389, 438, 462, 469, 517, 542, 564, 659, 741, 743, 838]}, "(0, 0, ζ)": {"ζ = 0": [0, 0, 0, 14, 45, 80, 93, 109, 130, 138, 150, 164, 196, 225, 238, 256, 266, 284, 293, 313, 317, 329, 363, 379, 385, 404, 418, 450, 503, 524, 538, 563, 670, 672, 804, 807], "ζ = 1/4*": [28, 33, 42, 79, 79, 90, 96, 103, 134, 137, 140, 167, 184, 215, 246, 248, 268, 285, 295, 298, 318, 345, 358, 377, 387, 409, 429, 445, 503, 527, 536, 548, 662, 666, 805, 807], "ζ = 1/2": [39, 39, 61, 61, 95, 95, 119, 119, 127, 127, 172, 172, 183, 183, 246, 246, 280, 280, 286, 286, 338, 338, 366, 366, 405, 405, 439, 439, 517, 517, 532, 532, 658, 658, 806, 806]}}, "density_of_states": {"bin_width_cm-1": 50, "percent_of_modes": [2, 11, 11, 8, 10, 10, 7, 11, 6, 6, 4, 3, 4, 2, 0, 1, 4, 1], "percent_imaginary": "<0.1"}, "mean_frequency_cm-1": null, "zero_point_energy_meV_per_atom": null, "vibrational_entropy_J_per_K_mol_atoms": null, "isochoric_heat_capacity_J_per_K_mol_atoms": null}, "measured": ["Measured on LaNbO4 (C2/c): highest zone-centre phonon 803 cm⁻¹ (at room temperature, by Raman spectroscopy, on a polycrystal)."], "structure": {"cell": {"a": 3.947, "b": 14.639, "c": 5.682}, "sites": [["La", "4a", 0, 0.1702, 0], ["Nb", "4a", 0, 0.4148, 0.0497], ["O", "4a", 0, 0.0861, 0.5923], ["O", "4a", 0, 0.2998, 0.2585], ["O", "4a", 0, 0.3377, 0.7868], ["O", "4a", 0, 0.4682, 0.4037]], "relaxed_in": "r²SCAN", "starting_structure": "a calculated one from the Alexandria database"}, "ground_state": {"method": "r²SCAN", "program": "our DFT code", "energy_above_hull_meV_per_atom": 33, "magnetic_order": "none"}, "notes_on_the_results": {"notes": ["The force constants are from frozen waves at 6 distinct wavevectors, on a superlattice that is at least 7 Å across. One more wave was calculated, where the interpolation was imaginary.", "It isn't settled whether any mode is imaginary. The lowest calculated mode is 7i cm⁻¹ at q = (0, 2/5, 0). That mode's stiffness is within the calculation's noise of zero. It has 73% of its kinetic energy on Nb and 20% on La, and moves the atoms mostly along a. Nb moves furthest.", "The sums over the modes don't count as values, since they need every mode to be real, which is in doubt. With every imaginary mode taken as a real one of the same size, the sums over the zone give a mean frequency of 329 cm⁻¹, a zero-point energy of 61.2 meV per atom, and at 298 K an entropy of 22.3 and a heat capacity of 19.7 J/(K·mol of atoms).", "The dispersion's lines are in the reciprocal axes of the conventional cell, and run from Γ up to the wave that doubles the primitive cell. A point with * is interpolated, which is least sure for the lowest branches, and can make a real mode imaginary. At ζ = 0 the longitudinal modes have their shift for that direction. On a superlattice under 10 Å across, a low mode with * can be off by half or more, as one was in our test of HfVGe. A mode with * that lies below the lowest calculated one may be the interpolation's own error. Here the interpolation may well make the lowest modes too soft.", "The remaining notes are on the crystal's structure and ground state.", "The crystal lies 33 meV per atom above another structure of this formula, a measured one (COD 1525401) in space group C2/c."]}, "run_times": {"this_property": ["Our DFT code, r²SCAN single point, 26 runs (12 atoms): from 21 s to 30 s (both of those: 128 k-points) on 4 vCPUs (AMD EPYC), summing to 11 min.", "Our DFT code, r²SCAN single point, 85 runs: from 11 s (24 atoms, 64 k-points) to 82 s (60 atoms, 60 k-points) on 16 vCPUs (AMD EPYC), summing to 35 min.", "Our DFT code, r²SCAN DFPT permittivity and Born charges with their ground state (12 atoms, 60 k-points, further k-points of its own for the field's response): 14 s on 16 vCPUs (AMD EPYC).", "phonopy, phonon spectrum and thermal properties from given force constants (12 atoms): 4 s on 4 vCPUs (AMD EPYC).", "phonopy, phonon density of states from given force constants (12 atoms): 3 s on 4 vCPUs (AMD EPYC).", "phonopy, phonon dispersion from given force constants (12 atoms): 2 s on 4 vCPUs (AMD EPYC).", "Together these used 10 vCPU-hours."]}}